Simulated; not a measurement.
{"formula": "HgCd3Te4", "space_group": "I-42m", "property": "point defect", "of": {"defect": "interstitial Te"}, "method": {"name": "r²SCAN+rVV10 supercell at one k-point, searched from several starting structures in PBEsol, corrected for its size, and set against HSE06's band edges", "program": "VASP 6.6.1, with our DFT code for the band edges and the permittivity, and pydefect 0.10.1 for the correction", "known_error": "This sort of defect wasn't checked systematically, but donors' levels deeper than 0.1 eV were 0.4 eV from measured ones on average, and anion vacancies' 0.6 eV; formation energies were 0.5 eV off for Schottky and Frenkel pairs, nearly all in halides, and a like calculation of neutral oxygen vacancies was 0.8 eV off."}, "notes": ["Charges from +4 to −2 were calculated, in a supercell of 48 atoms whose images lie 12.2 Å apart. There, at one mean-value k-point, away from Γ, VASP relaxed 23 defect structures with PBEsol, and then, with r²SCAN+rVV10, the best at each charge that the defect held. A relaxation stops, often at its first step in the second functional, once it is predicted to gain under 4 meV more in the first or 8 meV in the second, and that gain is counted. One that runs out of steps may have up to 50 meV left. The size correction (after Kumagai and Oba) uses a static permittivity of 12.9.", "The remaining notes are on the crystal's structure and ground state.", "Without spin–orbit coupling, a narrow gap in r²SCAN+rVV10 of a compound of Sb, Te, Hg or Tl can be too wide as well as too narrow.", "With spin–orbit coupling a gap in r²SCAN+rVV10 is usually too narrow, so it needn't be nearer the real one than the gap without."], "caution": "Some of these results are doubtful; see the notes after them.", "structure": {"cell": {"a": 6.518, "c": 13.042}, "sites": [["Hg", "2a", 0, 0, 0], ["Cd", "2b", 0, 0, 0.5], ["Cd", "4d", 0, 0.5, 0.25], ["Te", "8i", 0.2494, 0.2494, 0.3747]], "relaxed_in": "r²SCAN+rVV10", "starting_structure": "a calculated one from the Alexandria database"}, "values": {"host_band_gap_eV": 1.15, "stable_charges": [2, 1, 0], "transition_levels": [{"charges": "+2/+1", "above_valence_band_eV": 0.18, "below_conduction_band_eV": 0.97}, {"charges": "+1/0", "above_valence_band_eV": 0.28, "below_conduction_band_eV": 0.87}], "formation_energy_with_fermi_level_at_valence_band_top_eV": {"+3": 1.9, "+2": 1.16, "+1": 1.34, "0": 1.62, "-1": 3.66}, "formation_energy_with_fermi_level_in_mid_gap_eV": 1.62, "growth_for_these_energies": {"favours_the_defect": "most", "chemical_potentials_from_elements_at_0_K_eV": {"Te": 0.0}, "in_equilibrium_with": ["elemental Te"]}, "opposite_growth": {"chemical_potentials_from_elements_at_0_K_eV": {"Te": -0.32}, "in_equilibrium_with": ["elemental Hg", "solid CdTe from the Materials Project"], "adds_to_formation_energy_eV": 0.32}, "unpaired_electrons": {"+2": 0, "+1": 1, "0": 0}, "capture_of_a_carrier": {"charge_before": 1, "captures": "electron", "zero_phonon_line_eV": 0.87, "relaxation_energy_eV": 0.18, "mean_phonon_energy_meV": 14, "huang_rhys_factor": 13.3, "classical_barrier_to_nonradiative_capture_eV": 0.67, "emission_peak_if_radiative_eV": 0.69, "emission_width_at_300_K_eV": 0.23}}, "ground_state": {"method": "r²SCAN+rVV10", "program": "our DFT code", "energy_above_hull_meV_per_atom": 3, "magnetic_order": "none"}, "notes_on_the_results": {"notes": ["Aligned by the mean electrostatic potential, HSE06's valence-band top lies 0.21 eV below r²SCAN+rVV10's, and its conduction-band bottom 0.20 eV above r²SCAN+rVV10's, whose gap is 0.73 eV with the supercell's settings. These values leave out spin–orbit coupling, which narrows the ground state's gap by 0.25 eV. Unless it is said below, a deep level stays put while those edges move, so its depth changes by that edge's shift.", "At a charge of 0, it has 1 Hg at 2.71 Å, 2 Te at 2.87 to 3.14 Å and 2 Cd at 3.11 to 3.16 Å, and one Te atom has moved 1.4 Å away from it. At a charge of +1, with one unpaired electron and 69% of the atoms' spin on two Te, it has 1 Hg at 2.76 Å, 2 Te at 2.77 to 3.17 Å and 2 Cd at 3.22 to 3.39 Å, and one Te atom has moved 1.3 Å away from it. At a charge of +2, it has 2 Te at 2.77 to 2.80 Å and 1 Hg at 2.85 Å, and one Hg atom has moved 1.5 Å away from it.", "These energies put the crystal 3 meV per atom above its competing phases of other formulas, which is within the functional's error, so it is taken as level with them, which narrows the chemical potentials' range or fixes them.", "At a charge of +1 the defect can capture an electron from the conduction-band bottom, which frees 0.87 eV. The atoms then move, by 5.0 amu^½ Å in mass-weighted distance, and give 0.18 eV to phonons, so the emission peaks at 0.69 eV. Of that relaxation, 0.07 eV is the correction for the cell's size, mostly for the ions' polarisation beyond it. The motion and its forces are only those within the cell. By the forces that set off that motion, the phonons' mean energy is 14 meV, and so the Huang–Rhys factor is 13. That makes the band 0.12 eV wide at half its height in the cold, and 0.23 eV at 300 K. The two states' parabolas cross 0.67 eV up, which is the classical barrier to capture without light. Any error in HSE06's gap passes into these energies. Stiff modes rule the phonons' mean energy, so the Huang–Rhys factor is a lower bound. In our tests in GaN, this method's emission peaks were 0.15 to 0.9 eV too low.", "At a charge of +4 at least one starting structure didn't settle, or rearranged the whole cell, and is left out. That near the valence-band top, and at so high a charge, (+2/+1) may not lie in the gap at all, given the error of the correction for the cell's size.", "With the Fermi level at the valence-band top, the formation energy is 2.25 eV at a charge of +4 and 5.19 eV at −2. By these runs those charges are never stable, and in a larger cell the defect may not keep them.", "At a charge of +3, where it isn't stable, the last carriers may be the band's own, which only so small a cell holds near the defect. The size correction reaches 1.5 eV, so the energy at a charge of +3 is less sure. The level (+2/+1) lies inside r²SCAN's own valence band, and would leave the gap if it moved with that edge to HSE06's. The charge +1 is stable by only 0.05 eV, which is within this method's error, so it may not be stable at all. Each charge's spin was chosen in PBEsol, at a k-point that splits degenerate levels, so a higher one may be the true one. Only its likeliest places were calculated, so a lower one may have been missed. Only the nearest neighbours are listed, so longer bonds may be left out.", "Another form of this crystal is 1 meV per atom lower, so this one may be unstable to a distortion that this supercell can't hold."]}, "run_times": {"this_property": ["Our DFT code, r²SCAN single point, 2 runs (8 atoms): 5 s (32 k-points) and 15 s (147 k-points) on 4 vCPUs (Intel Xeon 6975P-C).", "Our DFT code, r²SCAN single point with band energies, 3 runs (8 atoms, 75 k-points): from 7 s (bands at 4 k-points) to 22 s (bands at 61 k-points) on 4 vCPUs (AMD EPYC), summing to 49 s.", "Our DFT code, HSE06 single point (8 atoms, 75 k-points): 80 s on 16 vCPUs (Intel Xeon).", "Our DFT code, r²SCAN DFPT Γ-point phonons, permittivity and Born charges with their ground state (8 atoms, 147 k-points, further k-points of its own for the field's response): 69 s on 16 vCPUs (AMD EPYC).", "pydefect, finite-size charge corrections, 25 runs: 2 to 3 s each on 4 vCPUs, summing to 51 s.", "Its runs, timed or not, include those on the perfect crystal, and any on an element, but not those behind its hull of competing phases."]}}